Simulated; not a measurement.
{"formula": "NaGdCr2O8", "space_group": "I-4m2", "property": "electric field gradients and quadrupole couplings", "method": {"name": "r²SCAN", "program": "dft", "known_error": "In our tests on 74 crystals, none a known magnet or with a U, 83 quadrupole couplings lay typically 10% from the measured ones, but small ones can be far off, and in four salts with nearly degenerate d orbitals Fe's Mössbauer splittings were mostly 1.6 to 3 times too large."}, "notes": ["The gradients are for atoms at rest. Vzz is the tensor's principal value of largest size. A coupling is the size of eQVzz/h, for the isotope's tabulated quadrupole moment Q (Stone, IAEA, INDC(NDS)-0833, 2021). A site's number counts its element's sites in the structure's order.", "Spin–orbit coupling is left out, which can move the gradients at and beside Gd. In our tests it moved some heavy elements' by next to nothing, and Bi's in Bi₂Se₃ by over half.", "The gradient at Gd is less sure than the known error says: in our tests on three metals, Gd's was 0.4 to 1.6 times the measured one.", "The gradients are those of the magnetic state, whose order, uneven filling of the orbitals or slight distortion can give a site a gradient or an asymmetry that the structure's symmetry forbids. Where it makes a site's atoms differ, the largest is given. An NQR line leaves out the hyperfine field of that order, which would split it.", "The remaining notes are on the crystal's structure and ground state.", "The gap in r²SCAN is typically 20 to 30% too narrow, by our tests.", "r²SCAN can choose the wrong magnetic order, or give one to a crystal that really has none."], "caution": "The crystal's structure or ground state is in some doubt; see the notes after the results.", "values": {"sites": {"Na": {"Vzz_1e21_V_per_m2": 0.56, "asymmetry": 0.0, "Vzz_axis": "along c", "isotope": "23Na", "quadrupole_coupling_size_MHz": 1.4, "highest_NQR_line_MHz": 0.698}, "Gd": {"Vzz_1e21_V_per_m2": 2.72, "asymmetry": 0.0, "isotope": "155Gd", "quadrupole_coupling_size_MHz": 83.5, "highest_NQR_line_MHz": 41.8}, "Cr1": {"Vzz_1e21_V_per_m2": -0.077, "asymmetry": 0.0, "isotope": "53Cr", "quadrupole_coupling_size_MHz": 0.281, "highest_NQR_line_MHz": 0.141}, "Cr2": {"Vzz_1e21_V_per_m2": -2.87, "asymmetry": 0.0, "isotope": "53Cr", "quadrupole_coupling_size_MHz": 10.4, "highest_NQR_line_MHz": 5.2}, "O1": {"Vzz_1e21_V_per_m2": 4.01, "asymmetry": 0.04, "isotope": "17O", "quadrupole_coupling_size_MHz": 2.48, "highest_NQR_line_MHz": 0.744}, "O2": {"Vzz_1e21_V_per_m2": 3.2, "asymmetry": 0.43, "isotope": "17O", "quadrupole_coupling_size_MHz": 1.98, "highest_NQR_line_MHz": 0.575}}}, "structure": {"cell": {"a": 7.203, "c": 6.23}, "sites": [["Na", "2a", 0, 0, 0], ["Gd", "2c", 0, 0.5, 0.25], ["Cr", "2b", 0, 0, 0.5], ["Cr", "2d", 0, 0.5, 0.75], ["O", "8i", 0.1841, 0, 0.6545], ["O", "8i", 0.3226, 0, 0.0849]], "relaxed_in": "r²SCAN", "starting_structure": "a calculated one, made by putting other elements into a structure from the Materials Project or the Crystallography Open Database and relaxing it with the learned potential PET-OMat"}, "ground_state": {"method": "r²SCAN", "program": "dft", "energy_above_hull_meV_per_atom": 0, "magnetic_order": "ferromagnetic", "kind_of_order_is_decided_in_this_method": false}, "notes_on_the_results": {"notes": ["The remaining notes are on the crystal's structure and ground state.", "The magnetic order is undecided, since the lowest states are too close to rank with confidence."]}, "run_times": {"this_property": ["r²SCAN single point with electric field gradients (12 atoms, 256 k-points, spin-polarised): 3.2 min on 4 vCPUs (Intel Xeon)."]}}